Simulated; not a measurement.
{"formula": "BaPdRuO6", "space_group": "P312", "property": "magnetic ordering temperature, exchange couplings and magnons", "method": {"name": "r²SCAN linear response, with a classical Monte Carlo", "program": "The DFT code and UppASD 6.0.2"}, "notes": ["These values belong to the calculated collinear order, which may well not be the real one, and another order would have others.", "The spins are turned slightly, with all the electrons free to relax, and the energy is mapped on E = −Σ J e·e over pairs of unit vectors, so a positive J favours parallel spins.", "The Curie–Weiss temperature is much rougher than an ordering temperature, and can have the wrong sign where couplings compete.", "A coupling's neighbours are the number of such pairs that an atom of its first site has, on average.", "The remaining notes are on the crystal's structure and ground state.", "Without a U, r²SCAN can turn an insulating oxide or halide with moments into a metal.", "r²SCAN can give a metal moments that are too large, or that the real one lacks, and can choose the wrong order."], "caution": "Some of these results are doubtful; see the notes after them.", "values": {"curie_temperature_K": 92, "mean_field_temperature_K": 115, "curie_weiss_temperature_K": 115, "model_keeps_the_order": true, "magnon_bandwidth_meV": 46, "spin_wave_stiffness_meV_Å2": 187, "exchange_stiffness_pJ_per_m": 1.1, "mean_spins_with_what_they_induce_μB": {"Ru": 2.0}, "chief_couplings": [{"pair": "Ru–Ru", "distance_Å": 5.23, "neighbours": 2, "J_meV": 4.6}, {"pair": "Ru–Ru", "distance_Å": 5.23, "neighbours": 4, "J_meV": 3.01}, {"pair": "Ru–Ru", "distance_Å": 5.68, "neighbours": 2, "J_meV": -0.59}, {"pair": "Ru–Ru", "distance_Å": 7.72, "neighbours": 6, "J_meV": 1.08}, {"pair": "Ru–Ru", "distance_Å": 7.72, "neighbours": 6, "J_meV": 0.24}, {"pair": "Ru–Ru", "distance_Å": 9.05, "neighbours": 6, "J_meV": 0.2}]}, "structure": {"cell": {"a": 5.226, "c": 5.678}, "sites": [["Ba", "1a", 0, 0, 0], ["Pd", "1d", "1/3", "2/3", 0.5], ["Ru", "1f", "2/3", "1/3", 0.5], ["O", "6l", 0.3882, 0.0092, 0.6896]], "relaxed_in": "r²SCAN", "starting_structure": "a calculated one from the Alexandria database"}, "ground_state": {"method": "r²SCAN", "program": "dft", "energy_above_hull_meV_per_atom": 43, "magnetic_order": "ferromagnetic"}, "notes_on_the_results": {"notes": ["An oxide or a halide without a gap is often a false metal, whose couplings can be far from the real crystal's.", "In this calculation it is a metal. The moment on O (0.15 μB) counts as induced, and not as a spin. Induced moments are by Hirshfeld's partitioning.", "All of one atom's couplings add up to: Ru +29.8 meV. The model fades them out between 12 and 24 Å, and each sum is of the faded ones, though the chief couplings are given whole. Pairs that the crystal's symmetry relates have different couplings in this order, which no Heisenberg model on a rigid lattice would give. One cause may be that the order strains the cell, so that the pairs' lengths differ from those listed by up to 0.08 Å. The couplings are therefore averaged for all but the magnons, and then add up to: Ru +29.8 meV.", "In the model this order is stable against every small turn, so no spiral, canting or other order lies lower.", "The magnons are from linear spin-wave theory without anisotropy. Their stiffness is the geometric mean of three principal values that run from 120 to 290 meV Å². The higher magnons would be broadened by the electrons' spin flips.", "The response is on a k-mesh of 720 points, with a smearing of 0.1 eV.", "A metal's distant couplings converge slowly. In our test on 142 metals of up to 16 atoms, by the force theorem, a k-mesh 1.5 times as fine, with the couplings faded out by 36 Å, changed the mean-field temperature by a median 1%. It changed those stiffnesses and magnon speeds that we would give as values by a median 3%, and one in ten by over 14%, and it reversed the order's stability against small turns in 9 of the metals.", "The remaining notes are on the crystal's structure and ground state.", "A distortion to a lower symmetry strains the crystal by up to 1.0% and shifts atoms by up to 0.03 Å, which is averaged out in the structure that is given.", "The ground state leaves out spin–orbit coupling, which is strong on Ru, and can change or remove the moments, and with them the order and any gap."]}, "run_times": {"this_property": ["r²SCAN single point (9 atoms, 5×5×5 k-mesh, spin-polarised, light settings): 20 s on 4 vCPUs (AMD EPYC).", "r²SCAN single point with exchange couplings (9 atoms, 720 k-points, spin-polarised): 4.9 min on 8 vCPUs (Intel Xeon).", "UppASD, classical Heisenberg Monte Carlo temperature scan with the model's ground state and spin waves (1 spin and 217 couplings per cell, supercells of some thousands of spins): 2.2 min on 2 vCPUs (AMD EPYC).", "Together these used 45 vCPU-minutes."]}}